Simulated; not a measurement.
{"material": "amorphous Ti₆₉Pb₁₈Si₁₃ oxide", "family": "optical oxide films and glasses", "design": {"base": "Ti", "second": "Si", "second_percent": 13, "third": "Pb", "third_percent": 18, "fourth": null, "fourth_percent": 0}, "nominal_atomic_percent": {"O": 64.54, "Pb": 6.38, "Si": 4.61, "Ti": 24.47}, "method": "One cell of this glass, which learned potentials quenched from the melt and DFT then relaxed. One cell's values scatter about the glass's. Springs kept the hot anions from pairing. So fast a quench leaves more disorder than a real glass has, and the composition may really crystallise or unmix. VASP then calculated the cells in r²SCAN+rVV10 at one k-point, without spin. A cell counts as relaxed if no force is over 0.15 eV/Å. A learned potential proposes how the ions follow a strain or a field, and directions in which it slides are pinned. That can leave one cell's modulus a fifth too high. The moduli are Voigt's averages, an upper bound. Neighbours are counted within 1.32 times the cation's usual distance to its three nearest anions, and their means are over the cations. The mean bond length averages each kind of bond's median. The formation energy is from the elements' crystals and molecules, whose runs had their own cutoff and k-meshes, with no correction. The electrons' responses are plain r²SCAN's. The spectrum is of independent electrons on a finer mesh, with the empty bands raised by HSE06's shift. Tauc's line is fitted where α is 30,000 to 200,000 per cm, and no gap is given where it ends well below the cells' lowest transitions. The index is at 633 nm, from ε∞ in a finite field, with that spectrum's dispersion.", "check_against_measurements": {"summary": "Against measurements on dense films and bulk glasses of oxides and oxynitrides, this method's mean error, and its root-mean-square error in a change, were: density 1% low and 5% (45 cases); Young's modulus 18% low and 21% (29 cases); index 1% high and 3% (34 cases); dielectric constant κ 3% low and 37% (76 cases); Tauc gap 13% low and 23% (31 cases, and 1 with no value). Over amorphous materials of all sorts, they were 1% high and 2% for 50 bond lengths, and 1% high and 13% for 53 coordination numbers. No formation energy or thermal conductivity was compared.", "properties": {"density": {"bar": "met", "least_change_taken_as_resolved": "12%"}, "Young's modulus": {"bar": "missed, with an error in a change of 21% (23% among films), against a bar of 11% and 64% for predicting no change", "least_change_taken_as_resolved": "26%"}, "refractive index": {"bar": "missed, with an error in a change of 4.1% among films, against a bar of 3.5% and 19% for predicting no change", "least_change_taken_as_resolved": "7%"}, "dielectric constant κ": {"bar": "missed, with an error in a change of 37% (45% among films), against a bar of 15% and 90% for predicting no change", "least_change_taken_as_resolved": "57%"}, "Tauc gap": {"bar": "missed, with an error in a change of 23%, against a bar of 9% and 39% for predicting no change", "least_change_taken_as_resolved": "26%"}, "mean bond length": {"bar": "missed, with an error in a change of 2.7% among films, against a bar of 2% and 22% for predicting no change", "least_change_taken_as_resolved": "4%"}, "mean coordination number": {"bar": "missed, with an error in a change of 13% (15% among films), against a bar of 10% and 69% for predicting no change", "least_change_taken_as_resolved": "17%"}}}, "atoms_in_the_cell": {"O": 64, "Pb": 6, "Si": 5, "Ti": 24}, "density_g_per_cm3": 4.599, "youngs_modulus_gpa": 81.404, "mean_coordination": 5.343, "mean_bond_length_angstrom": 2.026, "formation_energy_ev_per_atom": -3.005, "bulk_modulus_gpa": 54.815, "shear_modulus_gpa": 32.497, "failures": [], "structure_from_the_learned_potential": {"cubic_cell_side_angstrom": 10.881, "positions_angstrom": {"O": [[9.059, 0.7, 10.628], [1.143, 8.731, 6.692], [6.225, 3.236, 4.054], [9.476, 5.484, 6.622], [3.629, 2.846, 4.849], [8.216, 0.866, 4.523], [4.655, 7.911, 10.668], [1.424, 2.289, 4.083], [0.505, 4.463, 8.644], [1.921, 5.094, 1.222], [10.224, 3.824, 1.448], [10.656, 6.773, 4.828], [2.46, 3.947, 6.935], [10.795, 3.465, 6.052], [7.491, 0.485, 8.36], [1.963, 2.612, 1.384], [10.831, 9.818, 0.679], [2.786, 0.453, 2.703], [5.76, 10.086, 6.799], [5.121, 4.927, 5.698], [8.464, 4.701, 8.972], [3.232, 9.643, 4.554], [8.934, 7.959, 10.809], [5.174, 7.792, 5.367], [8.282, 3.046, 6.429], [9.636, 3.027, 3.814], [1.779, 8.39, 9.3], [7.633, 2.705, 1.586], [9.628, 2.389, 8.742], [3.013, 5.038, 9.403], [10.737, 10.301, 8.887], [10.132, 9.62, 4.668], [8.209, 5.522, 1.452], [8.658, 10.412, 2.129], [8.575, 7.971, 3.363], [9.855, 0.705, 6.682], [2.988, 5.168, 4.082], [3.667, 2.58, 10.429], [4.332, 3.529, 2.163], [3.033, 7.334, 2.396], [4.617, 0.715, 0.825], [6.641, 7.597, 1.463], [8.417, 5.25, 3.929], [1.819, 6.406, 7.47], [10.419, 7.388, 8.408], [0.682, 4.659, 3.801], [5.676, 4.63, 8.694], [6.667, 9.648, 4.138], [4.982, 10.565, 9.188], [6.616, 9.883, 0.261], [2.653, 9.868, 0.722], [5.655, 5.959, 3.04], [4.405, 6.998, 8.03], [7.114, 8.835, 8.717], [4.829, 0.689, 4.801], [7.084, 6.308, 7.272], [0.189, 6.872, 2.143], [10.647, 1.149, 1.956], [4.48, 5.558, 0.576], [1.811, 0.451, 5.746], [6.677, 6.461, 9.888], [1.984, 0.668, 9.969], [4.679, 9.12, 2.116], [1.201, 8.935, 3.44]], "Pb": [[8.923, 7.773, 6.855], [7.53, 2.359, 10.202], [5.917, 2.761, 6.235], [10.23, 6.109, 10.812], [6.214, 1.283, 2.77], [3.417, 1.508, 8.475]], "Si": [[1.054, 7.734, 7.993], [6.34, 10.195, 8.308], [7.081, 5.459, 8.678], [1.985, 4.938, 8.129], [9.754, 0.097, 1.068]], "Ti": [[1.742, 5.941, 2.714], [1.095, 9.882, 10.138], [9.963, 4.937, 4.934], [5.174, 9.675, 5.145], [4.875, 9.864, 0.178], [9.859, 3.984, 7.738], [0.431, 2.714, 2.503], [4.624, 6.116, 9.584], [2.031, 3.813, 5.061], [4.794, 7.177, 1.58], [5.339, 6.497, 6.535], [3.033, 1.043, 4.445], [9.345, 2.002, 5.484], [1.221, 9.72, 5.229], [8.434, 10.048, 3.877], [3.363, 3.964, 0.687], [10.436, 7.918, 3.514], [2.836, 1.042, 0.793], [8.671, 3.907, 2.379], [4.828, 4.384, 3.773], [7.482, 6.547, 2.734], [2.89, 9.324, 2.569], [7.285, 8.188, 10.542], [9.425, 0.613, 8.453]]}}, "structure_relaxed_by_dft": {"cubic_cell_side_angstrom": 10.869, "positions_angstrom": {"O": [[9.051, 0.706, 10.617], [1.135, 8.747, 6.716], [6.239, 3.233, 4.037], [9.433, 5.45, 6.596], [3.639, 2.852, 4.825], [8.217, 0.845, 4.564], [4.644, 7.913, 10.642], [1.439, 2.291, 4.078], [0.51, 4.444, 8.647], [1.918, 5.099, 1.226], [10.208, 3.868, 1.477], [10.63, 6.755, 4.827], [2.481, 3.94, 6.946], [10.81, 3.463, 6.064], [7.508, 0.509, 8.34], [1.958, 2.612, 1.372], [10.825, 9.829, 0.741], [2.8, 0.456, 2.692], [5.854, 10.032, 6.763], [5.13, 4.918, 5.678], [8.446, 4.705, 8.953], [3.24, 9.637, 4.538], [8.968, 7.942, 10.851], [5.174, 7.775, 5.322], [8.304, 3.013, 6.426], [9.621, 3.045, 3.837], [1.711, 8.301, 9.345], [7.649, 2.65, 1.579], [9.608, 2.398, 8.765], [2.995, 5.076, 9.409], [10.732, 10.272, 8.928], [10.138, 9.623, 4.639], [8.148, 5.479, 1.441], [8.626, 10.44, 2.14], [8.553, 7.969, 3.379], [9.923, 0.704, 6.712], [2.983, 5.166, 4.092], [3.631, 2.592, 10.387], [4.344, 3.537, 2.14], [3.033, 7.32, 2.377], [4.614, 0.719, 0.785], [6.638, 7.591, 1.457], [8.392, 5.254, 3.917], [1.776, 6.396, 7.444], [10.344, 7.377, 8.362], [0.684, 4.635, 3.797], [5.651, 4.664, 8.684], [6.623, 9.671, 4.065], [5.013, 10.523, 9.145], [6.622, 9.878, 0.269], [2.644, 9.856, 0.723], [5.629, 5.961, 3.024], [4.376, 7.018, 7.999], [7.194, 8.84, 8.722], [4.825, 0.699, 4.854], [7.063, 6.333, 7.257], [0.172, 6.835, 2.154], [10.611, 1.195, 1.969], [4.481, 5.566, 0.567], [1.825, 0.446, 5.746], [6.673, 6.488, 9.873], [1.976, 0.647, 9.953], [4.667, 9.106, 2.099], [1.221, 8.878, 3.46]], "Pb": [[8.879, 7.786, 6.798], [7.495, 2.362, 10.159], [5.92, 2.716, 6.216], [10.23, 6.04, 10.816], [6.173, 1.255, 2.73], [3.364, 1.519, 8.42]], "Si": [[1.005, 7.716, 7.99], [6.388, 10.178, 8.284], [7.067, 5.476, 8.663], [1.981, 4.943, 8.128], [9.737, 0.124, 1.083]], "Ti": [[1.744, 5.939, 2.727], [1.099, 9.832, 10.181], [9.935, 4.91, 4.925], [5.178, 9.664, 5.131], [4.882, 9.86, 0.136], [9.85, 3.967, 7.73], [0.437, 2.748, 2.508], [4.614, 6.161, 9.571], [2.03, 3.815, 5.069], [4.789, 7.171, 1.583], [5.313, 6.493, 6.514], [3.03, 1.041, 4.438], [9.37, 1.966, 5.493], [1.213, 9.707, 5.229], [8.416, 10.025, 3.874], [3.356, 3.98, 0.666], [10.42, 7.898, 3.51], [2.826, 1.053, 0.768], [8.632, 3.886, 2.384], [4.824, 4.365, 3.767], [7.457, 6.532, 2.727], [2.89, 9.312, 2.575], [7.324, 8.189, 10.55], [9.448, 0.611, 8.474]]}}, "run_times": ["melt and quench on the learned potential PET-MAD-S 1.6 (with VASP's single points, to correct its pressure), 6 runs (99 to 101 atoms): 6,029 to 6,378 s each on 4 vCPUs (AMD EPYC).", "r²SCAN+rVV10 relaxation in VASP, 6 runs (99 to 101 atoms): 450 to 2,088 s each on 16 vCPUs (AMD EPYC, Intel Xeon).", "r²SCAN response to a field in VASP, 4 runs (99 to 101 atoms): 1,035 to 2,300 s each on 16 vCPUs (AMD EPYC, Intel Xeon).", "r²SCAN response to a field in VASP (again, by damped steps, as the Born charges had missed their sum rule), 3 runs (99 to 101 atoms): 1,893 to 3,087 s each on 16 vCPUs (AMD EPYC, Intel Xeon).", "r²SCAN+rVV10 force constants in VASP, 4 runs (99 to 101 atoms): 722 to 1,254 s each on 16 vCPUs (AMD EPYC).", "r²SCAN+rVV10 elastic constants in VASP, 6 runs (99 to 101 atoms): 1,809 to 3,287 s each on 16 vCPUs (AMD EPYC).", "HSE06 levels in VASP, 4 runs (99 to 101 atoms): 219 to 478 s each on 16 vCPUs (AMD EPYC).", "r²SCAN optical spectrum in VASP, 4 runs (99 to 101 atoms): 820 to 1,565 s each on 16 vCPUs (AMD EPYC)."]}